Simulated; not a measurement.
{"material": "amorphous Hf₅₆Nb₄₄ oxide", "nominal_atomic_percent": {"Hf": 17.39, "Nb": 13.66, "O": 68.94}, "how_its_cells_were_made": "The learned potential PET-MAD-S 1.6 cooled 6 melts of about 102 atoms (starting temperature 4000 to 4500 K) at 89 to 99 K/ps, with its pressure corrected to DFT's, to 45% of their starting temperature, and then to 300 K in a few ps. VASP, in r²SCAN+rVV10 without spin, then relaxed each glass's atoms and volume at 0 K. Springs kept the hot anions from pairing. So fast a quench leaves more disorder than a real glass has, and the composition may really crystallise or unmix.", "cell": "Number 1 of 6. One cell's values scatter about the glass's.", "atoms_in_the_cell": {"Hf": 17, "Nb": 14, "O": 69}, "structure": {"method": "A learned potential's quench, last relaxed in r²SCAN+rVV10 by our DFT code.", "cubic_cell_side_angstrom": 10.986, "positions_angstrom": {"Hf": [[3.92, 4.43, 3.54], [1.93, 6.77, 4.92], [0.51, 2.54, 1.19], [8.52, 8.12, 1.24], [2.18, 5.69, 10.64], [2.75, 4.32, 7.19], [7.25, 1.44, 8.69], [2.31, 7.91, 2.04], [8.73, 4.72, 10.34], [7.71, 6.67, 7.66], [5.32, 9.69, 8.89], [5.36, 7.06, 10.8], [8.57, 9.51, 8.78], [7.64, 10.66, 5.64], [10.31, 5.46, 2.08], [5.97, 10.88, 0.99], [3.54, 2.96, 10.78]], "Nb": [[7.03, 3.57, 2.22], [7.8, 3.34, 6.08], [10.68, 0.52, 7.94], [5.83, 4.24, 8.93], [3.56, 1.23, 2.57], [4.82, 2.32, 5.83], [1.23, 0.4, 4.83], [9.79, 7.57, 4.71], [4.57, 9.53, 4.38], [0.29, 3.97, 4.83], [2.2, 10.82, 10.45], [10.88, 6.43, 7.76], [9.24, 10.93, 2.56], [4.38, 7.43, 7.03]], "O": [[0.32, 3.68, 2.9], [4.06, 8.64, 2.85], [3.93, 0.87, 0.62], [3.51, 10.62, 9.22], [6.41, 0.2, 10.02], [9.23, 6.3, 0.51], [9.38, 10.38, 6.96], [2.69, 6.4, 6.87], [9.99, 9.31, 2.14], [6.95, 8.31, 8.76], [0.56, 4.86, 6.86], [10.73, 10.94, 3.94], [2.98, 10.85, 4.27], [7.78, 3.29, 9.21], [6.72, 1.76, 1.66], [5.0, 10.97, 2.84], [6.33, 9.28, 4.71], [9.21, 6.99, 2.95], [4.52, 4.93, 10.49], [5.72, 4.77, 2.89], [5.28, 9.16, 10.94], [5.53, 0.61, 5.48], [6.84, 5.86, 9.51], [0.98, 2.23, 5.1], [0.99, 6.61, 9.19], [4.57, 5.05, 7.86], [1.16, 8.18, 3.68], [2.07, 9.57, 0.81], [6.71, 7.28, 1.14], [10.93, 2.22, 7.76], [9.43, 7.86, 7.98], [0.95, 6.47, 1.19], [9.03, 0.59, 9.17], [4.44, 7.68, 8.93], [4.0, 3.03, 1.83], [5.21, 2.59, 9.67], [2.44, 4.12, 9.18], [6.72, 3.02, 4.66], [1.7, 1.27, 2.45], [9.5, 3.78, 5.42], [6.86, 10.58, 7.68], [9.03, 8.98, 10.56], [9.99, 1.24, 1.45], [8.83, 6.51, 5.86], [0.68, 10.6, 9.36], [10.28, 3.95, 0.37], [9.39, 5.46, 8.53], [6.07, 7.01, 6.51], [8.7, 4.17, 2.68], [4.54, 4.27, 5.47], [8.22, 0.64, 4.02], [1.75, 1.74, 10.69], [0.06, 5.82, 4.12], [3.44, 7.01, 0.51], [2.01, 4.06, 0.75], [2.15, 4.59, 5.04], [7.13, 4.25, 0.52], [4.56, 9.33, 6.99], [6.02, 2.66, 7.35], [1.03, 10.84, 6.55], [3.3, 2.36, 6.9], [3.58, 8.0, 5.22], [7.17, 4.75, 7.19], [8.17, 1.61, 6.7], [2.95, 6.17, 3.21], [3.79, 2.36, 4.1], [0.31, 7.51, 6.12], [7.6, 10.04, 1.76], [8.87, 9.11, 4.84]]}}, "density": {"method": "The volume that VASP's r²SCAN+rVV10 gave after the learned potential's quench.", "known_error": "It was 4% from the measured density (root mean square) in 45 oxide glasses and dense films.", "g_per_cm3": 6.81}, "thermal_conductivity": {"method": "Calculated by the harmonic theory of Allen and Feldman, in r²SCAN+rVV10 without spin, by our plane-wave PAW DFT code. That relaxed the cell's atoms again at its volume, to 0.003 eV/Å, and found its force constants by perturbation theory, at 500 eV and Γ. They were interpolated to 4×4×4 wavevectors, with the long-ranged forces of the Born charges. A mode's diffusivity sums its couplings to the others by the heat flux, and we gave that sum's delta function a Gaussian's standard deviation of 1.1 meV, which is four spacings of the lower half of the modes. The modes have Bose–Einstein statistics, and the structure is frozen at every temperature. Anharmonicity, the long free paths of sound waves, any electrons' heat and a film's interfaces are left out.", "known_error": "It usually reads low, and it failed its check on films. For about 55 bulk oxide glasses at room temperature, it gave a median 0.8 of the measured value, and 0.65 to 1.1 for eight in ten. About a quarter of those were measured as diffusivities, which we multiplied by our own heat capacities. For 19 oxide and nitride films the median was 0.8 too, but that range was 0.5 to 1.6, and it predicted the changes between one laboratory's films no better than assuming none. In–Zn and In–Ga–Zn oxides read 0.45 to 0.75, and no oxide of Hf or Zr could be checked. Other temperatures are nearly unchecked, and the cold values can be much lower still, as Si₃N₄'s was at 100 K.", "cautions": ["Some of these results are doubtful; see the notes after them."], "at_300_k_w_per_m_k": 0.755, "along_x_y_and_z_at_300_k_w_per_m_k": [0.762, 0.739, 0.765], "by_temperature_w_per_m_k": {"100 K": 0.383, "150 K": 0.523, "200 K": 0.626, "250 K": 0.7, "300 K": 0.755, "400 K": 0.826, "500 K": 0.866, "600 K": 0.891}, "notes_on_the_results": {"cautions": ["In this cell, some interpolated modes away from Γ are imaginary, and are left out."]}}, "dielectric_response": {"method": "Perturbation theory in r²SCAN+rVV10 by our DFT code, on a shifted 2×2×2 mesh, with the ions' part from the harmonic modes at Γ. One soft mode can dominate that part in a cell.", "known_error": "These weren't themselves checked against measurements. In 356 oxide cells both constants were a median 2% above those of a method in VASP, whose static constant erred by about 25% against measured oxides. That one was 1.6 to 1.8 times too high for five of nine films with much La or Zr, and only 0.4 to 0.6 of the four highest measured constants, those of Nb₂O₅, SrTa₂O₆, LaLuO₃ and a bismuth borate.", "electronic_dielectric_constant": 4.44, "static_dielectric_constant": 26.6, "mean_born_charges_e": {"Hf": 5.3, "Nb": 5.68, "O": -2.46}}, "run_times": ["r²SCAN+rVV10 relaxation, perturbation theory with a field and Allen–Feldman sums in our DFT code (100 atoms): 757 s on 16 vCPUs (AMD EPYC)."]}